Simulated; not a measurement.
{"formula": "YRhTeO6", "space_group": "P-31c", "property": "refractive index and optical absorption", "method": {"name": "r²SCAN by independent particles, moved to HSE06's gap, without excitons, local fields, phonons or spin–orbit coupling", "program": "dft", "known_error": "In our tests on 54 crystals with direct gaps over 1.2 eV, it missed the refractive index measured below the gap by 3% on average, while Abbe numbers were about a quarter too high, and absorption near the edge was often only half the measured."}, "notes": ["If p, d or f levels of Te form a band edge, spin–orbit coupling mixes them, which can brighten a weak or forbidden transition, though not one that parity forbids.", "If this gap lies between the filled and the empty d levels of Rh, excitations within that shell can absorb light far below it.", "The onsets share the error of HSE06's gap. In our tests on 13 compounds of Ru, Rh or Os without moments, to which it gave under 2.3 eV, HSE06's gap was always wider than the measured one, by 0.35 eV on average.", "Coordinates of k are in the reciprocal axes of the conventional cell.", "The remaining notes are on the crystal's structure and ground state.", "In our tests on compounds of Rh, Ir, Pd, Pt or Au with oxygen or a halogen, the gap in r²SCAN was typically 30 to 50% narrower than HSE06's, which may itself be too wide."], "values": {"refractive_index_at_long_wavelengths": 2.06, "electronic_permittivity": 4.24, "refractive_index_at_589_nm": 2.11, "refractive_index_at_589_nm_by_polarisation": {"across c": 2.16, "along c": 1.99}, "birefringence_at_long_wavelengths": 0.15, "birefringence_at_589_nm": 0.17, "abbe_number": 29, "onset_of_direct_absorption_at_1_per_μm_eV": 4.23, "onset_above_band_gap_eV": 0.15, "onset_of_direct_absorption_at_10_per_μm_eV": 4.47, "direct_absorption_at_589_nm_per_μm": 0, "efficiency_of_an_ideal_solar_cell_0.5_μm_thick_by_direct_absorption_percent": 0.0}, "structure": {"cell": {"a": 5.188, "c": 9.68}, "sites": [["Y", "2b", 0, 0, 0], ["Rh", "2c", "1/3", "2/3", 0.25], ["Te", "2d", "2/3", "1/3", 0.25], ["O", "12i", 0.0137, 0.3637, 0.6392]], "relaxed_in": "r²SCAN", "starting_structure": "a guess, made by putting other elements into another crystal's structure, and relaxing or resizing it with learned potentials"}, "ground_state": {"method": "r²SCAN", "program": "dft", "energy_above_hull_meV_per_atom": 0, "magnetic_order": "none"}, "notes_on_the_results": {"notes": ["Every transition is moved up by 1.58 eV, which makes the least direct gap 4.20 eV, as in HSE06. The band gap in HSE06 is 4.08 eV, and without phonons nothing is absorbed between the two.", "The transition across r²SCAN's least direct gap, at a point near k = (0.53, −0.22, 0.44), is forbidden or nearly so: its Kane energy 2|p|²/m is under 0.01 eV. The first transition at that point whose mean Kane energy is 1 eV or more lies 2.91 eV higher.", "The polarisations' onsets lie close together: their spread, from where one reaches 1 per μm to where all do, is 0.02 eV.", "Up to 11 eV, the mean ε₂, smoothed, has peaks of 2.4 at 4.7 eV and 9.1 at 7.5 eV."]}, "run_times": {"this_property": ["HSE06 single point with band energies (18 atoms, 48 k-points, bands at 6 k-points): 35 s on 16 vCPUs (AMD EPYC).", "r²SCAN single point with independent-particle optics, 2 runs (18 atoms, 75 k-points): 14 s (1 k-point for the optics, 48 empty bands) and 4.2 min (71 empty bands) on 4 vCPUs (AMD EPYC).", "Together these used 27 vCPU-minutes."]}}